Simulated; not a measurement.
{"formula": "Sr2Pd2Ge3", "space_group": "Cmcm", "property": "Bader charges", "method": {"name": "r²SCAN, with Bader's analysis of the density", "program": "our DFT code", "known_error": "In our tests on over 100 crystals, our DFT code's and VASP's mean charges of an element differed by 0.01 e in the median, and by about 0.3 e at most, in perchlorates, where our DFT code's match a calculation with all the electrons."}, "notes": ["Sites are numbered by element in the order of the structure's list, and are given only where an element's atoms differ by 0.05 e or more.", "A Bader charge is not an oxidation state: in a salt it's usually smaller, and in an alloy it also counts how the atoms share the space.", "Our own script averages the atoms' charges, and gives any maximum of the density on a bond between two like atoms of a non-metal or metalloid to those atoms.", "Electrons between the atoms, as in an electride, count as an atom's unless the density has a maximum there."], "values": {"mean_charges_e": {"Sr": 1.35, "Pd": -0.55, "Ge": -0.53}, "charges_of_unlike_sites_e": {"Ge1": -0.14, "Ge2": -0.73}, "mean_basin_volumes_Å3": {"Sr": 18.1, "Pd": 21.4, "Ge": 23.8}}, "structure": {"cell": {"a": 4.472, "b": 18.712, "c": 7.203}, "sites": [["Sr", "4c", 0, 0.061, 0.25], ["Sr", "4c", 0, 0.8429, 0.25], ["Pd", "8f", 0, 0.3051, 0.551], ["Ge", "4c", 0, 0.2276, 0.25], ["Ge", "8f", 0, 0.4403, 0.075]], "relaxed_in": "r²SCAN", "starting_structure": "a calculated one from the Alexandria database"}, "ground_state": {"method": "r²SCAN", "program": "our DFT code", "energy_above_hull_meV_per_atom": 95, "magnetic_order": "none"}, "run_times": {"this_property": ["Our DFT code, r²SCAN single point with Bader charges (14 atoms, 360 k-points): 36 s on 16 vCPUs (Intel Xeon)."]}}